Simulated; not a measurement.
{"series": "Ni(CH2CHCH2)* → Ni* + CH2CHCH2*, on the clean faces of conductors", "what_changes": "the face", "about": "These values are gathered from the members' own records, and the series may have further members that aren't given here. A pair of members is compared in the methods that have both. The methods disagree on it if two put it in opposite orders, each by more than any stated margin, and it's otherwise too close to tell if one is within that margin. Signs are counted likewise. A percentage is null where the mean size is within the margin. Agreement between methods doesn't show that they're right.", "quantities": [{"quantity": "the reaction's energy, in eV", "methods_and_checks": ["Plane-wave PAW DFT. rev-vdW-DF2 made the structures and vibrations, from starts that learned potentials proposed, and r²SCAN+rVV10, optB88-vdW and RPBE are single points on those structures. optB88-vdW is close kin to rev-vdW-DF2, so their agreement shows little, and RPBE has no dispersion, so it binds large fragments too weakly. A star marks what is adsorbed. Each fragment is alone in its cell on a clean face, where a film that grows is crowded and rough. Energies are electronic, with no zero-point energy unless they say so. Against 9 binding energies of H, O and small molecules on Ru, Rh and Ir, derived from measurements, the mean absolute error was 0.33 eV (29% of the mean size) in rev-vdW-DF2, 0.49 (43%) in r²SCAN+rVV10, 0.33 (29%) in optB88-vdW and 0.29 (25%) in RPBE. In rev-vdW-DF2, all of them were too strong. RPBE's error is mostly that of NH₃ and two alkanes, which it binds too weakly or not at all. In rev-vdW-DF2, 7 differences between them of over 0.2 eV (0.61 on average) were 25% off, and 100% had the right sign. So rev-vdW-DF2 missed our pass mark (0.2 eV and 25%, with differences under 50% off and 85% right in sign). Trends between faces are barely tested. No measured case had a halogen, a precursor or a large ligand, or was on Mo or a compound. In all 26 whole reactions that were checked against tabulated enthalpies (of metal halides, carbonyls and RuO₄), all four methods put the way from the gaseous precursor to the film too far uphill, by a mean 1.6 to 1.9 eV a molecule (47% to 57% of the mean size). Their spread doesn't show this error, and how it's shared among the steps is unknown."], "members": [{"member": "Ni(111)", "rev-vdW-DF2": 0.11, "r²SCAN+rVV10": -0.05, "optB88-vdW": 0.26, "RPBE": 0.72}, {"member": "NiAl(100)", "rev-vdW-DF2": -0.05, "r²SCAN+rVV10": 0.27, "optB88-vdW": -0.21, "RPBE": -0.12}, {"member": "NiAl(110)", "rev-vdW-DF2": 0.85, "r²SCAN+rVV10": 0.97, "optB88-vdW": 0.86, "RPBE": 1.08}, {"member": "NiSi(010)", "rev-vdW-DF2": -0.03, "r²SCAN+rVV10": -0.14, "optB88-vdW": 0.0, "RPBE": 0.07}, {"member": "NiSi(111)", "rev-vdW-DF2": -0.61, "r²SCAN+rVV10": -0.73, "optB88-vdW": -0.56, "RPBE": -0.5}, {"member": "NiSi₂(111)", "rev-vdW-DF2": 0.27, "r²SCAN+rVV10": 0.3, "optB88-vdW": 0.24, "RPBE": 0.3}, {"member": "Ni₂Al₃(10-11)", "rev-vdW-DF2": 0.06, "r²SCAN+rVV10": 0.36, "optB88-vdW": -0.05, "RPBE": 0.15}, {"member": "δ-Ni₂Si(100)", "rev-vdW-DF2": 0.02, "r²SCAN+rVV10": 0.21, "optB88-vdW": -0.09, "RPBE": -0.12}], "agreement": {"margin": 0.05, "all methods but RPBE": {"on_each_member's_sign": {"agree": 3, "disagree": 2, "too_close_to_tell": 3}, "on_each_pair's_order": {"agree": 17, "disagree": 7, "too_close_to_tell": 4}}, "all methods": {"on_each_member's_sign": {"agree": 3, "disagree": 3, "too_close_to_tell": 2}, "on_each_pair's_order": {"agree": 17, "disagree": 8, "too_close_to_tell": 3}}, "r²SCAN+rVV10 against rev-vdW-DF2": {"on_each_member's_sign": {"agree": 4, "disagree": 0, "too_close_to_tell": 4}, "on_each_pair's_order": {"agree": 19, "disagree": 4, "too_close_to_tell": 5}, "mean_difference": 0.0712, "mean_absolute_difference_as_percent_of_the_mean_size": 67.5, "mean_absolute_difference_in_changes_between_members_as_percent_of_their_mean_size": 52.5}, "optB88-vdW against rev-vdW-DF2": {"on_each_member's_sign": {"agree": 4, "disagree": 0, "too_close_to_tell": 4}, "on_each_pair's_order": {"agree": 22, "disagree": 0, "too_close_to_tell": 6}, "mean_difference": -0.0213, "mean_absolute_difference_as_percent_of_the_mean_size": 32.5, "mean_absolute_difference_in_changes_between_members_as_percent_of_their_mean_size": 27.9}, "RPBE against rev-vdW-DF2": {"on_each_member's_sign": {"agree": 5, "disagree": 0, "too_close_to_tell": 3}, "on_each_pair's_order": {"agree": 22, "disagree": 1, "too_close_to_tell": 5}, "mean_difference": 0.12, "mean_absolute_difference_as_percent_of_the_mean_size": 69.0, "mean_absolute_difference_in_changes_between_members_as_percent_of_their_mean_size": 57.0}}}, {"quantity": "the barrier, as the rise from the reactants to the highest of them, the top and the products, in eV", "methods_and_checks": ["Plane-wave PAW DFT. rev-vdW-DF2 made the structures and vibrations, from starts that learned potentials proposed, and r²SCAN+rVV10, optB88-vdW and RPBE are single points on those structures. optB88-vdW is close kin to rev-vdW-DF2, so their agreement shows little, and RPBE has no dispersion, so it binds large fragments too weakly. A star marks what is adsorbed. Each fragment is alone in its cell on a clean face, where a film that grows is crowded and rough. Energies are electronic, with no zero-point energy unless they say so. Against 15 barriers of small molecules on Ru, Rh, Ir and NiAl, derived from measurements (three are those of functionals that match molecular beams, one of them RPBE), the mean absolute error was 0.41 eV (46% of the mean size) in rev-vdW-DF2, 0.50 (55%) in r²SCAN+rVV10, 0.35 (39%) in optB88-vdW and 0.16 (18%) in RPBE. On average rev-vdW-DF2 put the 7 from the gas 0.56 eV (77%) too low, the 5 splittings on the surface 0.29 eV (31%) too low and the 3 recombinations 0.28 eV (22%) too high. In rev-vdW-DF2, 29 differences between them of over 0.2 eV (0.87 on average) were 58% off, and 86% had the right sign. So rev-vdW-DF2 missed our pass mark (0.2 eV and 25%, with differences under 50% off and 85% right in sign). RPBE met it. Trends between faces are barely tested. No measured case had a halogen, a precursor or a large ligand, or was on Mo or a silicide. In all 26 whole reactions that were checked against tabulated enthalpies (of metal halides, carbonyls and RuO₄), all four methods put the way from the gaseous precursor to the film too far uphill, by a mean 1.6 to 1.9 eV a molecule (47% to 57% of the mean size). Their spread doesn't show this error, and how it's shared among the steps is unknown."], "members": [{"member": "Ni(111)", "rev-vdW-DF2": 0.42, "r²SCAN+rVV10": 0.32, "optB88-vdW": 0.46, "RPBE": 0.9}, {"member": "NiAl(100)", "rev-vdW-DF2": 0.8, "r²SCAN+rVV10": 1.09, "optB88-vdW": 0.69, "RPBE": 0.78}, {"member": "NiAl(110)", "rev-vdW-DF2": 1.26, "r²SCAN+rVV10": 1.35, "optB88-vdW": 1.29, "RPBE": 1.56}, {"member": "NiSi(010)", "note": "On the lowest proposed path DFT couldn't converge this step's saddle, so the barrier is only an estimate, which may be too high or too low.", "rev-vdW-DF2": 0.75, "r²SCAN+rVV10": 0.86, "optB88-vdW": 0.67, "RPBE": 0.65}, {"member": "NiSi(111)", "note": "On a rigid slab the saddle has no imaginary mode, so its lowest one is left out of the rates.", "rev-vdW-DF2": 0.9, "r²SCAN+rVV10": 0.92, "optB88-vdW": 0.96, "RPBE": 1.05}, {"member": "NiSi₂(111)", "note": "The saddle's mode hardly changes the reacting Ni–C distance, so it's mainly another motion, such as a turn, a slide or an approach to the slab.", "rev-vdW-DF2": 0.88, "r²SCAN+rVV10": 0.98, "optB88-vdW": 0.82, "RPBE": 0.82}, {"member": "Ni₂Al₃(10-11)", "rev-vdW-DF2": 0.85, "r²SCAN+rVV10": 1.11, "optB88-vdW": 0.74, "RPBE": 0.87}, {"member": "δ-Ni₂Si(100)", "note": "On a rigid slab the saddle has no imaginary mode, so its lowest one is left out of the rates.", "rev-vdW-DF2": 0.28, "r²SCAN+rVV10": 0.4, "optB88-vdW": 0.2, "RPBE": 0.23}], "agreement": {"margin": 0.05, "all methods but RPBE": {"on_each_member's_sign": {"agree": 8, "disagree": 0}, "on_each_pair's_order": {"agree": 20, "disagree": 6, "too_close_to_tell": 2}}, "all methods": {"on_each_member's_sign": {"agree": 8, "disagree": 0}, "on_each_pair's_order": {"agree": 16, "disagree": 9, "too_close_to_tell": 3}}, "r²SCAN+rVV10 against rev-vdW-DF2": {"on_each_member's_sign": {"agree": 8, "disagree": 0}, "on_each_pair's_order": {"agree": 20, "disagree": 3, "too_close_to_tell": 5}, "mean_difference": 0.111, "mean_absolute_difference_as_percent_of_the_mean_size": 17.8, "mean_absolute_difference_in_changes_between_members_as_percent_of_their_mean_size": 41.5}, "optB88-vdW against rev-vdW-DF2": {"on_each_member's_sign": {"agree": 8, "disagree": 0}, "on_each_pair's_order": {"agree": 23, "disagree": 0, "too_close_to_tell": 5}, "mean_difference": -0.0388, "mean_absolute_difference_as_percent_of_the_mean_size": 9.3, "mean_absolute_difference_in_changes_between_members_as_percent_of_their_mean_size": 23.6}, "RPBE against rev-vdW-DF2": {"on_each_member's_sign": {"agree": 8, "disagree": 0}, "on_each_pair's_order": {"agree": 18, "disagree": 3, "too_close_to_tell": 7}, "mean_difference": 0.09, "mean_absolute_difference_as_percent_of_the_mean_size": 19.2, "mean_absolute_difference_in_changes_between_members_as_percent_of_their_mean_size": 67.0}}}]}